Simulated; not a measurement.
{"material": "amorphous Tb₀.₆Si₀.₄O₁.₇ on 4H-SiC", "family": "amorphous insulators on GaN and silicon carbide", "design": {"channel": "4H-SiC", "host": "Tb", "guest": "Si", "share": 0.4, "nitrogen": 0}, "what": "one periodic stack of amorphous Tb₀.₆Si₀.₄O₁.₇ and 4H-SiC(0001), with two interfaces", "formula": "Tb22C120H24O75Si135", "method": "Quenched from the melt with the learned potential PET-MAD, and partly relaxed in r²SCAN (our DFT code) with the channel's inner planes held. The barriers use this stack's line-up, HSE06 edges for the channel, and dielectric-dependent PBE0 edges for the vibrating glass. The channel is two mirrored halves, whose backs are capped with hydrogen and face each other across a gap.", "check_against_measurements": {"summary": "Barriers for holes were compared with 18 photoemission values from three groups, mostly of simple oxides on GaN. A change of insulator within one group's values was 0.63 eV off, against 1.03 eV for predicting no change, but among the metal oxides alone it was hardly better than predicting no change. Barriers for electrons failed the same check (1.6 eV off, no better than no change), and oxynitrides, the interface's own dipole and the other properties are unchecked.", "properties": {"barrier for holes": {"bar": "missed, with an error in a change of 0.63 eV, where 0.5 was allowed and predicting no change gives 1.03", "least_change_taken_as_resolved": "0.65 eV"}}, "failed": {"barrier for electrons": "an error in a change of 1.63 eV, against a bar of 0.50 and 1.60 for predicting no change"}}, "known_limit": "Against 12 measured cases on GaN and SiC, ten of this method's conduction edges were within about 0.8 eV, as often high as low. MgO's was about 3 eV too low, and that of an oxide of Al and Ti 1.5 eV too high. So a change in the barrier for electrons between insulators was no better than predicting none. Where our DFT code holds a lanthanide's 4f shell in the core, it uses pslibrary's PAW files with an added f projector. That projector was set by agreement with VASP, so a repeat in VASP isn't wholly independent.", "caveats": ["The learned potential treated Tb as Y. DFT has Tb with its 4f shell in the core, so the edges leave out any 4f levels.", "By our own rule, a cell is partly crystallised if its cations' strongest Bragg peak is over half a perfect crystal's. Glassy ones have 0.15 to 0.4 of it, and some lie between.", "The hybrid's gaps of these glasses can miss those of real films by about 2 eV either way. Silica's is 9.9 eV against a measured 8.9 (Afanas'ev and Stesmans, 2000), and MgO's barriers on GaN are 2.3 eV for holes and 0.1 for electrons, against a measured 1.2 and 2.8 (Supardan and colleagues, 2019)."], "quench_ps": 13.8, "partly_crystallised": false, "strongest_bragg_peak_of_the_cations": 0.33, "barriers_ev": {"electrons": 0.512, "holes": 2.964}, "r2scan_gap_at_one_k_point_ev": 3.12, "largest_force_left_ev_angstrom": 0.138, "structure_from_learned_potential": {"lattice_angstrom": [[9.228, 5.328, 0.0], [-9.228, 5.328, 0.0], [0.0, 0.0, 45.446]], "sites_fractional": [["Si", 0.9961, 0.5014, 0.6044], ["Si", 0.1652, 0.8332, 0.6017], ["Si", 0.9991, 0.9991, 0.6027], ["Si", 0.1677, 0.3391, 0.6019], ["Si", 0.3355, 0.671, 0.6032], ["Si", 0.3313, 0.166, 0.6027], ["Si", 0.4992, 0.5027, 0.6042], ["Si", 0.6678, 0.8454, 0.6047], ["Si", 0.4969, 0.0017, 0.6009], ["Si", 0.665, 0.3324, 0.6036], ["Si", 0.8307, 0.665, 0.605], ["Si", 0.8343, 0.1697, 0.6028], ["C", 0.1648, 0.6662, 0.5895], ["C", 0.3305, 0.0012, 0.5876], ["C", 0.166, 0.1686, 0.5896], ["C", 0.3353, 0.5037, 0.5889], ["C", 0.501, 0.8369, 0.589], ["C", 0.498, 0.3345, 0.5901], ["C", 0.6666, 0.6728, 0.5916], ["C", 0.8348, 0.0034, 0.589], ["C", 0.6665, 0.1672, 0.589], ["C", 0.8309, 0.5008, 0.5896], ["C", 0.997, 0.8311, 0.5896], ["C", 0.9989, 0.3367, 0.5894], ["Si", 0.166, 0.6661, 0.5479], ["Si", 0.3327, 0.0002, 0.5468], ["Si", 0.1667, 0.1669, 0.5477], ["Si", 0.3341, 0.5007, 0.5476], ["Si", 0.5005, 0.8337, 0.5476], ["Si", 0.4995, 0.3336, 0.5481], ["Si", 0.6667, 0.6681, 0.5487], ["Si", 0.8332, 0.0003, 0.5477], ["Si", 0.667, 0.1669, 0.5476], ["Si", 0.8332, 0.5004, 0.5481], ["Si", 0.999, 0.8323, 0.5478], ["Si", 0.9995, 0.3341, 0.5478], ["C", 0.1667, 0.5, 0.5339], ["C", 0.3333, 0.8333, 0.5339], ["C", 0.1667, 1.0, 0.5339], ["C", 0.3333, 0.3333, 0.5339], ["C", 0.5, 0.6667, 0.5339], ["C", 0.5, 0.1667, 0.5339], ["C", 0.6667, 0.5, 0.5339], ["C", 0.8333, 0.8333, 0.5339], ["C", 0.6667, 1.0, 0.5339], ["C", 0.8333, 0.3333, 0.5339], ["C", 0.0, 0.6667, 0.5339], ["C", 0.0, 0.1667, 0.5339], ["Si", 0.1667, 0.5, 0.4922], ["Si", 0.3333, 0.8333, 0.4922], ["Si", 0.1667, 1.0, 0.4922], ["Si", 0.3333, 0.3333, 0.4922], ["Si", 0.5, 0.6667, 0.4922], ["Si", 0.5, 0.1667, 0.4922], ["Si", 0.6667, 0.5, 0.4922], ["Si", 0.8333, 0.8333, 0.4922], ["Si", 0.6667, 1.0, 0.4922], ["Si", 0.8333, 0.3333, 0.4922], ["Si", 0.0, 0.6667, 0.4922], ["Si", 0.0, 0.1667, 0.4922], ["C", 0.1667, 0.6667, 0.4783], ["C", 0.3333, 0.0, 0.4783], ["C", 0.1667, 0.1667, 0.4783], ["C", 0.3333, 0.5, 0.4783], ["C", 0.5, 0.8333, 0.4783], ["C", 0.5, 0.3333, 0.4783], ["C", 0.6667, 0.6667, 0.4783], ["C", 0.8333, 0.0, 0.4783], ["C", 0.6667, 0.1667, 0.4783], ["C", 0.8333, 0.5, 0.4783], ["C", 0.0, 0.8333, 0.4783], ["C", 0.0, 0.3333, 0.4783], ["Si", 0.1667, 0.6667, 0.4368], ["Si", 0.3333, 0.0, 0.4368], ["Si", 0.1667, 0.1667, 0.4368], ["Si", 0.3333, 0.5, 0.4368], ["Si", 0.5, 0.8333, 0.4368], ["Si", 0.5, 0.3333, 0.4368], ["Si", 0.6667, 0.6667, 0.4368], ["Si", 0.8333, 0.0, 0.4368], ["Si", 0.6667, 0.1667, 0.4368], ["Si", 0.8333, 0.5, 0.4368], ["Si", 0.0, 0.8333, 0.4368], ["Si", 0.0, 0.3333, 0.4368], ["C", 1.0, 0.5, 0.4231], ["C", 0.1667, 0.8333, 0.4231], ["C", 0.0, 0.0, 0.4231], ["C", 0.1667, 0.3333, 0.4231], ["C", 0.3333, 0.6667, 0.4231], ["C", 0.3333, 0.1667, 0.4231], ["C", 0.5, 0.5, 0.4231], ["C", 0.6667, 0.8333, 0.4231], ["C", 0.5, 1.0, 0.4231], ["C", 0.6667, 0.3333, 0.4231], ["C", 0.8333, 0.6667, 0.4231], ["C", 0.8333, 0.1667, 0.4231], ["Si", 1.0, 0.5, 0.3814], ["Si", 0.1667, 0.8333, 0.3814], ["Si", 0.0, 0.0, 0.3814], ["Si", 0.1667, 0.3333, 0.3814], ["Si", 0.3333, 0.6667, 0.3814], ["Si", 0.3333, 0.1667, 0.3814], ["Si", 0.5, 0.5, 0.3814], ["Si", 0.6667, 0.8333, 0.3814], ["Si", 0.5, 1.0, 0.3814], ["Si", 0.6667, 0.3333, 0.3814], ["Si", 0.8333, 0.6667, 0.3814], ["Si", 0.8333, 0.1667, 0.3814], ["C", 0.1667, 0.6667, 0.3675], ["C", 0.3333, 0.0, 0.3675], ["C", 0.1667, 0.1667, 0.3675], ["C", 0.3333, 0.5, 0.3675], ["C", 0.5, 0.8333, 0.3675], ["C", 0.5, 0.3333, 0.3675], ["C", 0.6667, 0.6667, 0.3675], ["C", 0.8333, 0.0, 0.3675], ["C", 0.6667, 0.1667, 0.3675], ["C", 0.8333, 0.5, 0.3675], ["C", 0.0, 0.8333, 0.3675], ["C", 0.0, 0.3333, 0.3675], ["H", 0.1667, 0.6667, 0.344], ["H", 0.3333, 0.0, 0.344], ["H", 0.1667, 0.1667, 0.344], ["H", 0.3333, 0.5, 0.344], ["H", 0.5, 0.8333, 0.344], ["H", 0.5, 0.3333, 0.344], ["H", 0.6667, 0.6667, 0.344], ["H", 0.8333, 0.0, 0.344], ["H", 0.6667, 0.1667, 0.344], ["H", 0.8333, 0.5, 0.344], ["H", 0.0, 0.8333, 0.344], ["H", 0.0, 0.3333, 0.344], ["Si", 0.001, 0.5026, 0.9988], ["Si", 0.1675, 0.8375, 0.0005], ["Si", 0.9987, 0.0002, 1.0], ["Si", 0.1608, 0.3339, 0.999], ["Si", 0.3345, 0.6679, 0.0003], ["Si", 0.3315, 0.1711, 0.0003], ["Si", 0.4977, 0.4984, 0.9986], ["Si", 0.6676, 0.8334, 0.0014], ["Si", 0.501, 0.9989, 0.0016], ["Si", 0.6673, 0.3314, 0.9983], ["Si", 0.8309, 0.6635, 0.999], ["Si", 0.8318, 0.166, 0.0003], ["C", 0.168, 0.6691, 0.0132], ["C", 0.3351, 0.0036, 0.0136], ["C", 0.164, 0.168, 0.0137], ["C", 0.3318, 0.4997, 0.0129], ["C", 0.5003, 0.8331, 0.015], ["C", 0.5014, 0.3348, 0.0131], ["C", 0.6649, 0.6648, 0.0131], ["C", 0.8332, 0.9994, 0.0142], ["C", 0.6647, 0.1659, 0.0139], ["C", 0.8326, 0.4987, 0.0132], ["C", 0.9979, 0.8324, 0.0134], ["C", 0.998, 0.3352, 0.0138], ["Si", 0.1666, 0.6666, 0.0551], ["Si", 0.3339, 0.0009, 0.0555], ["Si", 0.166, 0.167, 0.0552], ["Si", 0.333, 0.4998, 0.0549], ["Si", 0.5, 0.8333, 0.0561], ["Si", 0.5007, 0.3339, 0.0549], ["Si", 0.6663, 0.6659, 0.0551], ["Si", 0.8336, 1.0, 0.0556], ["Si", 0.6663, 0.167, 0.0554], ["Si", 0.8331, 0.4995, 0.0549], ["Si", 0.9993, 0.8329, 0.0552], ["Si", 0.9998, 0.334, 0.0551], ["C", 0.1667, 0.5, 0.0691], ["C", 0.3333, 0.8333, 0.0691], ["C", 0.1667, 1.0, 0.0691], ["C", 0.3333, 0.3333, 0.0691], ["C", 0.5, 0.6667, 0.0691], ["C", 0.5, 0.1667, 0.0691], ["C", 0.6667, 0.5, 0.0691], ["C", 0.8333, 0.8333, 0.0691], ["C", 0.6667, 1.0, 0.0691], ["C", 0.8333, 0.3333, 0.0691], ["C", 0.0, 0.6667, 0.0691], ["C", 0.0, 0.1667, 0.0691], ["Si", 0.1667, 0.5, 0.1108], ["Si", 0.3333, 0.8333, 0.1108], ["Si", 0.1667, 1.0, 0.1108], ["Si", 0.3333, 0.3333, 0.1108], ["Si", 0.5, 0.6667, 0.1108], ["Si", 0.5, 0.1667, 0.1108], ["Si", 0.6667, 0.5, 0.1108], ["Si", 0.8333, 0.8333, 0.1108], ["Si", 0.6667, 1.0, 0.1108], ["Si", 0.8333, 0.3333, 0.1108], ["Si", 0.0, 0.6667, 0.1108], ["Si", 0.0, 0.1667, 0.1108], ["C", 0.1667, 0.6667, 0.1247], ["C", 0.3333, 0.0, 0.1247], ["C", 0.1667, 0.1667, 0.1247], ["C", 0.3333, 0.5, 0.1247], ["C", 0.5, 0.8333, 0.1247], ["C", 0.5, 0.3333, 0.1247], ["C", 0.6667, 0.6667, 0.1247], ["C", 0.8333, 0.0, 0.1247], ["C", 0.6667, 0.1667, 0.1247], ["C", 0.8333, 0.5, 0.1247], ["C", 0.0, 0.8333, 0.1247], ["C", 0.0, 0.3333, 0.1247], ["Si", 0.1667, 0.6667, 0.1662], ["Si", 0.3333, 0.0, 0.1662], ["Si", 0.1667, 0.1667, 0.1662], ["Si", 0.3333, 0.5, 0.1662], ["Si", 0.5, 0.8333, 0.1662], ["Si", 0.5, 0.3333, 0.1662], ["Si", 0.6667, 0.6667, 0.1662], ["Si", 0.8333, 0.0, 0.1662], ["Si", 0.6667, 0.1667, 0.1662], ["Si", 0.8333, 0.5, 0.1662], ["Si", 0.0, 0.8333, 0.1662], ["Si", 0.0, 0.3333, 0.1662], ["C", 1.0, 0.5, 0.1799], ["C", 0.1667, 0.8333, 0.1799], ["C", 0.0, 0.0, 0.1799], ["C", 0.1667, 0.3333, 0.1799], ["C", 0.3333, 0.6667, 0.1799], ["C", 0.3333, 0.1667, 0.1799], ["C", 0.5, 0.5, 0.1799], ["C", 0.6667, 0.8333, 0.1799], ["C", 0.5, 1.0, 0.1799], ["C", 0.6667, 0.3333, 0.1799], ["C", 0.8333, 0.6667, 0.1799], ["C", 0.8333, 0.1667, 0.1799], ["Si", 1.0, 0.5, 0.2216], ["Si", 0.1667, 0.8333, 0.2216], ["Si", 0.0, 0.0, 0.2216], ["Si", 0.1667, 0.3333, 0.2216], ["Si", 0.3333, 0.6667, 0.2216], ["Si", 0.3333, 0.1667, 0.2216], ["Si", 0.5, 0.5, 0.2216], ["Si", 0.6667, 0.8333, 0.2216], ["Si", 0.5, 1.0, 0.2216], ["Si", 0.6667, 0.3333, 0.2216], ["Si", 0.8333, 0.6667, 0.2216], ["Si", 0.8333, 0.1667, 0.2216], ["C", 0.1667, 0.6667, 0.2355], ["C", 0.3333, 0.0, 0.2355], ["C", 0.1667, 0.1667, 0.2355], ["C", 0.3333, 0.5, 0.2355], ["C", 0.5, 0.8333, 0.2355], ["C", 0.5, 0.3333, 0.2355], ["C", 0.6667, 0.6667, 0.2355], ["C", 0.8333, 0.0, 0.2355], ["C", 0.6667, 0.1667, 0.2355], ["C", 0.8333, 0.5, 0.2355], ["C", 0.0, 0.8333, 0.2355], ["C", 0.0, 0.3333, 0.2355], ["H", 0.1667, 0.6667, 0.259], ["H", 0.3333, 0.0, 0.259], ["H", 0.1667, 0.1667, 0.259], ["H", 0.3333, 0.5, 0.259], ["H", 0.5, 0.8333, 0.259], ["H", 0.5, 0.3333, 0.259], ["H", 0.6667, 0.6667, 0.259], ["H", 0.8333, 0.0, 0.259], ["H", 0.6667, 0.1667, 0.259], ["H", 0.8333, 0.5, 0.259], ["H", 0.0, 0.8333, 0.259], ["H", 0.0, 0.3333, 0.259], ["O", 0.8609, 0.0244, 0.684], ["O", 0.3691, 0.1403, 0.7273], ["O", 0.3057, 0.4451, 0.8864], ["O", 0.1702, 0.349, 0.6375], ["O", 0.1136, 0.9235, 0.8161], ["O", 0.8701, 0.0498, 0.9146], ["Tb", 0.3046, 0.5579, 0.7368], ["Tb", 0.3469, 0.0248, 0.9362], ["O", 0.5797, 0.4274, 0.6909], ["O", 0.7264, 0.4935, 0.7703], ["O", 0.3541, 0.4819, 0.6892], ["O", 0.8237, 0.6537, 0.9631], ["Si", 0.4606, 0.551, 0.8698], ["O", 0.9554, 0.0589, 0.7629], ["O", 0.3611, 0.6904, 0.9638], ["O", 0.3312, 0.9731, 0.6858], ["O", 0.9418, 0.2386, 0.8216], ["Si", 0.9804, 0.0028, 0.929], ["O", 0.9187, 0.8406, 0.9146], ["Tb", 0.5874, 0.3971, 0.8123], ["O", 0.3224, 0.1374, 0.6397], ["O", 0.1712, 0.1824, 0.8286], ["O", 0.5767, 0.2982, 0.8569], ["Si", 0.5091, 0.8297, 0.9512], ["O", 0.9038, 0.2829, 0.8859], ["Tb", 0.9455, 0.0176, 0.8115], ["O", 0.4477, 0.2534, 0.9099], ["Tb", 0.5235, 0.0108, 0.7246], ["O", 0.6782, 0.8845, 0.6408], ["O", 0.1753, 0.8541, 0.9648], ["Si", 0.7853, 0.9448, 0.7573], ["O", 0.5035, 0.7233, 0.861], ["O", 0.6322, 0.6881, 0.6855], ["O", 0.1077, 0.0151, 0.6963], ["O", 0.3476, 0.6396, 0.7844], ["O", 0.8022, 0.387, 0.8242], ["O", 0.725, 0.8694, 0.7895], ["O", 0.2947, 0.0865, 0.8637], ["O", 0.1527, 0.3671, 0.7598], ["Tb", 0.0147, 0.6996, 0.9321], ["Tb", 0.5107, 0.807, 0.8112], ["Si", 0.9363, 0.3805, 0.809], ["O", 0.9504, 0.6811, 0.6984], ["O", 0.6718, 0.3258, 0.962], ["Tb", 0.1861, 0.7485, 0.797], ["O", 0.6429, 0.0646, 0.6846], ["Si", 0.0715, 0.6988, 0.7217], ["O", 0.8245, 0.1627, 0.9654], ["O", 0.9915, 0.5008, 0.6408], ["O", 0.8473, 0.4984, 0.913], ["O", 0.4923, 0.4883, 0.9622], ["Si", 0.3313, 0.9926, 0.6503], ["Tb", 0.7226, 0.8387, 0.8925], ["O", 0.4957, 0.7887, 0.7216], ["Tb", 0.7282, 0.2042, 0.8543], ["Tb", 0.2603, 0.4097, 0.802], ["O", 0.5759, 0.2023, 0.7686], ["Si", 0.7408, 0.0321, 0.6627], ["O", 0.9984, 0.9932, 0.6384], ["O", 0.1769, 0.8657, 0.7329], ["O", 0.3255, 0.1756, 0.9644], ["O", 0.3235, 0.8119, 0.8334], ["O", 0.7653, 0.8266, 0.7321], ["Tb", 0.9477, 0.2462, 0.7367], ["O", 0.3931, 0.129, 0.8107], ["Si", 0.6025, 0.7221, 0.7194], ["O", 0.4047, 0.9198, 0.7762], ["Tb", 0.5237, 0.3628, 0.7409], ["O", 0.3409, 0.6755, 0.6383], ["Tb", 0.887, 0.8307, 0.6749], ["O", 0.4651, 0.4892, 0.837], ["O", 0.8481, 0.9859, 0.8553], ["O", 0.666, 0.3275, 0.6387], ["O", 0.5122, 0.0686, 0.8866], ["O", 0.2216, 0.8332, 0.9082], ["Si", 0.4559, 0.1842, 0.8786], ["O", 0.4214, 0.3727, 0.7821], ["O", 0.5004, 0.5012, 0.6402], ["O", 0.8915, 0.3609, 0.7736], ["O", 0.0074, 0.5139, 0.9627], ["O", 0.8296, 0.6589, 0.6414], ["Tb", 0.1809, 0.528, 0.6672], ["O", 0.835, 0.1662, 0.6393], ["Tb", 0.0917, 0.1824, 0.6702], ["Tb", 0.3711, 0.8275, 0.8792], ["O", 0.5938, 0.5862, 0.8929], ["O", 0.0562, 0.3302, 0.6965], ["O", 0.1556, 0.3375, 0.9633], ["O", 0.6513, 0.8334, 0.965], ["O", 0.9947, 0.9982, 0.964], ["Tb", 0.0304, 0.1893, 0.8759], ["O", 0.1342, 0.125, 0.9139], ["O", 0.5226, 0.5738, 0.7378], ["O", 0.4968, 0.9736, 0.9637], ["O", 0.0024, 0.6225, 0.7543], ["O", 0.8042, 0.3888, 0.723], ["Tb", 0.7963, 0.4583, 0.6725], ["O", 0.4752, 0.0006, 0.6368], ["O", 0.5976, 0.0551, 0.8168], ["O", 0.1837, 0.8515, 0.6381], ["O", 0.7219, 0.0463, 0.7463], ["Si", 0.4958, 0.0765, 0.7924], ["Tb", 0.8721, 0.3232, 0.9337], ["Si", 0.2386, 0.0073, 0.7111], ["O", 0.0905, 0.5233, 0.8131], ["Si", 0.8451, 0.465, 0.755], ["O", 0.1719, 0.6342, 0.7106], ["Tb", 0.3038, 0.3395, 0.9326], ["Si", 0.2425, 0.0749, 0.8294], ["O", 0.5246, 0.835, 0.9161], ["Tb", 0.6606, 0.4861, 0.9312], ["Si", 0.5084, 0.5148, 0.6755]]}, "structure_after_r2scan": {"lattice_angstrom": [[9.228, 5.328, 0.0], [-9.228, 5.328, 0.0], [0.0, 0.0, 45.446]], "sites_fractional": [["Si", 0.9972, 0.5, 0.6038], ["Si", 0.1663, 0.8321, 0.6017], ["Si", 0.0013, 0.9994, 0.6032], ["Si", 0.1676, 0.3374, 0.6016], ["Si", 0.3381, 0.6698, 0.6031], ["Si", 0.3326, 0.1652, 0.6026], ["Si", 0.4999, 0.5002, 0.6035], ["Si", 0.6702, 0.8436, 0.605], ["Si", 0.4985, 0.001, 0.6009], ["Si", 0.6659, 0.3313, 0.6032], ["Si", 0.8318, 0.664, 0.6049], ["Si", 0.8344, 0.1683, 0.6027], ["C", 0.1667, 0.6657, 0.5896], ["C", 0.3317, 0.0003, 0.5877], ["C", 0.1674, 0.1679, 0.5897], ["C", 0.3359, 0.502, 0.5888], ["C", 0.5032, 0.8365, 0.5892], ["C", 0.499, 0.3329, 0.5898], ["C", 0.6673, 0.6712, 0.5917], ["C", 0.8363, 0.0024, 0.5893], ["C", 0.6672, 0.1661, 0.5888], ["C", 0.832, 0.5003, 0.5895], ["C", 0.9983, 0.831, 0.5898], ["C", 0.999, 0.335, 0.5892], ["Si", 0.1662, 0.666, 0.5479], ["Si", 0.3329, 0.0001, 0.5469], ["Si", 0.1669, 0.1667, 0.5477], ["Si", 0.3341, 0.5004, 0.5476], ["Si", 0.5011, 0.8337, 0.5477], ["Si", 0.4994, 0.333, 0.5479], ["Si", 0.6669, 0.668, 0.5486], ["Si", 0.8335, 0.0001, 0.5478], ["Si", 0.667, 0.1666, 0.5475], ["Si", 0.8333, 0.5003, 0.548], ["Si", 0.9991, 0.8323, 0.5479], ["Si", 0.9993, 0.3337, 0.5476], ["C", 0.1667, 0.5, 0.5339], ["C", 0.3333, 0.8333, 0.5339], ["C", 0.1667, 1.0, 0.5339], ["C", 0.3333, 0.3333, 0.5339], ["C", 0.5, 0.6667, 0.5339], ["C", 0.5, 0.1667, 0.5339], ["C", 0.6667, 0.5, 0.5339], ["C", 0.8333, 0.8333, 0.5339], ["C", 0.6667, 1.0, 0.5339], ["C", 0.8333, 0.3333, 0.5339], ["C", 0.0, 0.6667, 0.5339], ["C", 0.0, 0.1667, 0.5339], ["Si", 0.1667, 0.5, 0.4922], ["Si", 0.3333, 0.8333, 0.4922], ["Si", 0.1667, 1.0, 0.4922], ["Si", 0.3333, 0.3333, 0.4922], ["Si", 0.5, 0.6667, 0.4922], ["Si", 0.5, 0.1667, 0.4922], ["Si", 0.6667, 0.5, 0.4922], ["Si", 0.8333, 0.8333, 0.4922], ["Si", 0.6667, 1.0, 0.4922], ["Si", 0.8333, 0.3333, 0.4922], ["Si", 0.0, 0.6667, 0.4922], ["Si", 0.0, 0.1667, 0.4922], ["C", 0.1667, 0.6667, 0.4783], ["C", 0.3333, 0.0, 0.4783], ["C", 0.1667, 0.1667, 0.4783], ["C", 0.3333, 0.5, 0.4783], ["C", 0.5, 0.8333, 0.4783], ["C", 0.5, 0.3333, 0.4783], ["C", 0.6667, 0.6667, 0.4783], ["C", 0.8333, 0.0, 0.4783], ["C", 0.6667, 0.1667, 0.4783], ["C", 0.8333, 0.5, 0.4783], ["C", 0.0, 0.8333, 0.4783], ["C", 0.0, 0.3333, 0.4783], ["Si", 0.1667, 0.6667, 0.4368], ["Si", 0.3333, 0.0, 0.4368], ["Si", 0.1667, 0.1667, 0.4368], ["Si", 0.3333, 0.5, 0.4368], ["Si", 0.5, 0.8333, 0.4368], ["Si", 0.5, 0.3333, 0.4368], ["Si", 0.6667, 0.6667, 0.4368], ["Si", 0.8333, 0.0, 0.4368], ["Si", 0.6667, 0.1667, 0.4368], ["Si", 0.8333, 0.5, 0.4368], ["Si", 0.0, 0.8333, 0.4368], ["Si", 0.0, 0.3333, 0.4368], ["C", 1.0, 0.5, 0.4231], ["C", 0.1667, 0.8333, 0.4231], ["C", 0.0, 0.0, 0.4231], ["C", 0.1667, 0.3333, 0.4231], ["C", 0.3333, 0.6667, 0.4231], ["C", 0.3333, 0.1667, 0.4231], ["C", 0.5, 0.5, 0.4231], ["C", 0.6667, 0.8333, 0.4231], ["C", 0.5, 1.0, 0.4231], ["C", 0.6667, 0.3333, 0.4231], ["C", 0.8333, 0.6667, 0.4231], ["C", 0.8333, 0.1667, 0.4231], ["Si", 1.0, 0.5, 0.3814], ["Si", 0.1667, 0.8333, 0.3814], ["Si", 0.0, 0.0, 0.3814], ["Si", 0.1667, 0.3333, 0.3814], ["Si", 0.3333, 0.6667, 0.3814], ["Si", 0.3333, 0.1667, 0.3814], ["Si", 0.5, 0.5, 0.3814], ["Si", 0.6667, 0.8333, 0.3814], ["Si", 0.5, 1.0, 0.3814], ["Si", 0.6667, 0.3333, 0.3814], ["Si", 0.8333, 0.6667, 0.3814], ["Si", 0.8333, 0.1667, 0.3814], ["C", 0.1667, 0.6667, 0.3675], ["C", 0.3333, 0.0, 0.3675], ["C", 0.1667, 0.1667, 0.3675], ["C", 0.3333, 0.5, 0.3675], ["C", 0.5, 0.8333, 0.3675], ["C", 0.5, 0.3333, 0.3675], ["C", 0.6667, 0.6667, 0.3675], ["C", 0.8333, 0.0, 0.3675], ["C", 0.6667, 0.1667, 0.3675], ["C", 0.8333, 0.5, 0.3675], ["C", 0.0, 0.8333, 0.3675], ["C", 0.0, 0.3333, 0.3675], ["H", 0.1667, 0.6667, 0.344], ["H", 0.3333, 0.0, 0.344], ["H", 0.1667, 0.1667, 0.344], ["H", 0.3333, 0.5, 0.344], ["H", 0.5, 0.8333, 0.344], ["H", 0.5, 0.3333, 0.344], ["H", 0.6667, 0.6667, 0.344], ["H", 0.8333, 0.0, 0.344], ["H", 0.6667, 0.1667, 0.344], ["H", 0.8333, 0.5, 0.344], ["H", 0.0, 0.8333, 0.344], ["H", 0.0, 0.3333, 0.344], ["Si", 0.0011, 0.5009, 0.9993], ["Si", 0.1668, 0.8355, 0.0006], ["Si", 0.9982, 0.9978, 0.0004], ["Si", 0.1599, 0.3314, 0.9987], ["Si", 0.3344, 0.666, 0.0004], ["Si", 0.3319, 0.1698, 0.0005], ["Si", 0.4982, 0.4968, 0.9988], ["Si", 0.6679, 0.8319, 0.0016], ["Si", 0.5009, 0.9968, 0.0018], ["Si", 0.6672, 0.3287, 0.9988], ["Si", 0.8309, 0.6615, 0.9991], ["Si", 0.8306, 0.1629, 0.0005], ["C", 0.1683, 0.6678, 0.0132], ["C", 0.335, 0.002, 0.0135], ["C", 0.1639, 0.1664, 0.0136], ["C", 0.3311, 0.4975, 0.0127], ["C", 0.5002, 0.8313, 0.015], ["C", 0.5014, 0.3332, 0.0134], ["C", 0.6653, 0.6637, 0.0131], ["C", 0.8333, 0.9977, 0.0143], ["C", 0.6644, 0.1634, 0.0142], ["C", 0.8329, 0.4972, 0.0134], ["C", 0.9976, 0.8306, 0.0135], ["C", 0.9976, 0.333, 0.0137], ["Si", 0.1667, 0.6664, 0.0551], ["Si", 0.334, 0.0008, 0.0554], ["Si", 0.1659, 0.1669, 0.0552], ["Si", 0.3327, 0.4992, 0.0548], ["Si", 0.5, 0.8329, 0.0561], ["Si", 0.5007, 0.3336, 0.055], ["Si", 0.6664, 0.6656, 0.0551], ["Si", 0.8335, 0.9996, 0.0556], ["Si", 0.6661, 0.1665, 0.0555], ["Si", 0.8331, 0.4992, 0.0549], ["Si", 0.999, 0.8323, 0.0552], ["Si", 0.9996, 0.3334, 0.0551], ["C", 0.1667, 0.5, 0.0691], ["C", 0.3333, 0.8333, 0.0691], ["C", 0.1667, 1.0, 0.0691], ["C", 0.3333, 0.3333, 0.0691], ["C", 0.5, 0.6667, 0.0691], ["C", 0.5, 0.1667, 0.0691], ["C", 0.6667, 0.5, 0.0691], ["C", 0.8333, 0.8333, 0.0691], ["C", 0.6667, 1.0, 0.0691], ["C", 0.8333, 0.3333, 0.0691], ["C", 0.0, 0.6667, 0.0691], ["C", 0.0, 0.1667, 0.0691], ["Si", 0.1667, 0.5, 0.1108], ["Si", 0.3333, 0.8333, 0.1108], ["Si", 0.1667, 1.0, 0.1108], ["Si", 0.3333, 0.3333, 0.1108], ["Si", 0.5, 0.6667, 0.1108], ["Si", 0.5, 0.1667, 0.1108], ["Si", 0.6667, 0.5, 0.1108], ["Si", 0.8333, 0.8333, 0.1108], ["Si", 0.6667, 1.0, 0.1108], ["Si", 0.8333, 0.3333, 0.1108], ["Si", 0.0, 0.6667, 0.1108], ["Si", 0.0, 0.1667, 0.1108], ["C", 0.1667, 0.6667, 0.1247], ["C", 0.3333, 0.0, 0.1247], ["C", 0.1667, 0.1667, 0.1247], ["C", 0.3333, 0.5, 0.1247], ["C", 0.5, 0.8333, 0.1247], ["C", 0.5, 0.3333, 0.1247], ["C", 0.6667, 0.6667, 0.1247], ["C", 0.8333, 0.0, 0.1247], ["C", 0.6667, 0.1667, 0.1247], ["C", 0.8333, 0.5, 0.1247], ["C", 0.0, 0.8333, 0.1247], ["C", 0.0, 0.3333, 0.1247], ["Si", 0.1667, 0.6667, 0.1662], ["Si", 0.3333, 0.0, 0.1662], ["Si", 0.1667, 0.1667, 0.1662], ["Si", 0.3333, 0.5, 0.1662], ["Si", 0.5, 0.8333, 0.1662], ["Si", 0.5, 0.3333, 0.1662], ["Si", 0.6667, 0.6667, 0.1662], ["Si", 0.8333, 0.0, 0.1662], ["Si", 0.6667, 0.1667, 0.1662], ["Si", 0.8333, 0.5, 0.1662], ["Si", 0.0, 0.8333, 0.1662], ["Si", 0.0, 0.3333, 0.1662], ["C", 1.0, 0.5, 0.1799], ["C", 0.1667, 0.8333, 0.1799], ["C", 0.0, 0.0, 0.1799], ["C", 0.1667, 0.3333, 0.1799], ["C", 0.3333, 0.6667, 0.1799], ["C", 0.3333, 0.1667, 0.1799], ["C", 0.5, 0.5, 0.1799], ["C", 0.6667, 0.8333, 0.1799], ["C", 0.5, 1.0, 0.1799], ["C", 0.6667, 0.3333, 0.1799], ["C", 0.8333, 0.6667, 0.1799], ["C", 0.8333, 0.1667, 0.1799], ["Si", 1.0, 0.5, 0.2216], ["Si", 0.1667, 0.8333, 0.2216], ["Si", 0.0, 0.0, 0.2216], ["Si", 0.1667, 0.3333, 0.2216], ["Si", 0.3333, 0.6667, 0.2216], ["Si", 0.3333, 0.1667, 0.2216], ["Si", 0.5, 0.5, 0.2216], ["Si", 0.6667, 0.8333, 0.2216], ["Si", 0.5, 1.0, 0.2216], ["Si", 0.6667, 0.3333, 0.2216], ["Si", 0.8333, 0.6667, 0.2216], ["Si", 0.8333, 0.1667, 0.2216], ["C", 0.1667, 0.6667, 0.2355], ["C", 0.3333, 0.0, 0.2355], ["C", 0.1667, 0.1667, 0.2355], ["C", 0.3333, 0.5, 0.2355], ["C", 0.5, 0.8333, 0.2355], ["C", 0.5, 0.3333, 0.2355], ["C", 0.6667, 0.6667, 0.2355], ["C", 0.8333, 0.0, 0.2355], ["C", 0.6667, 0.1667, 0.2355], ["C", 0.8333, 0.5, 0.2355], ["C", 0.0, 0.8333, 0.2355], ["C", 0.0, 0.3333, 0.2355], ["H", 0.1667, 0.6667, 0.259], ["H", 0.3333, 0.0, 0.259], ["H", 0.1667, 0.1667, 0.259], ["H", 0.3333, 0.5, 0.259], ["H", 0.5, 0.8333, 0.259], ["H", 0.5, 0.3333, 0.259], ["H", 0.6667, 0.6667, 0.259], ["H", 0.8333, 0.0, 0.259], ["H", 0.6667, 0.1667, 0.259], ["H", 0.8333, 0.5, 0.259], ["H", 0.0, 0.8333, 0.259], ["H", 0.0, 0.3333, 0.259], ["O", 0.8762, 0.0334, 0.6845], ["O", 0.3822, 0.1267, 0.7289], ["O", 0.3052, 0.4288, 0.8848], ["O", 0.1668, 0.3459, 0.6373], ["O", 0.1136, 0.9101, 0.8178], ["O", 0.8781, 0.0484, 0.9146], ["Tb", 0.2947, 0.5276, 0.7347], ["Tb", 0.3454, 0.0201, 0.9365], ["O", 0.5791, 0.4137, 0.6899], ["O", 0.7379, 0.4903, 0.7713], ["O", 0.3505, 0.4586, 0.6876], ["O", 0.8249, 0.6489, 0.9631], ["Si", 0.4629, 0.5412, 0.8695], ["O", 0.9555, 0.0369, 0.7626], ["O", 0.3607, 0.687, 0.9638], ["O", 0.3328, 0.9666, 0.6856], ["O", 0.9523, 0.2253, 0.8198], ["Si", 0.9835, 0.9966, 0.9295], ["O", 0.9197, 0.8344, 0.9149], ["Tb", 0.5943, 0.383, 0.8118], ["O", 0.3233, 0.1359, 0.64], ["O", 0.1798, 0.1704, 0.8301], ["O", 0.5866, 0.2885, 0.8568], ["Si", 0.5088, 0.8264, 0.9514], ["O", 0.9271, 0.2851, 0.8854], ["Tb", 0.9506, 0.0032, 0.8121], ["O", 0.4542, 0.2481, 0.9097], ["Tb", 0.5217, 0.9888, 0.7248], ["O", 0.6886, 0.8823, 0.6416], ["O", 0.1734, 0.8508, 0.9649], ["Si", 0.7851, 0.923, 0.7578], ["O", 0.5023, 0.7127, 0.8615], ["O", 0.6308, 0.674, 0.6847], ["O", 0.1169, 0.0137, 0.6985], ["O", 0.3463, 0.6278, 0.7827], ["O", 0.8131, 0.3727, 0.8241], ["O", 0.7282, 0.8462, 0.7898], ["O", 0.3052, 0.0713, 0.8646], ["O", 0.1517, 0.3421, 0.7605], ["Tb", 0.0156, 0.6922, 0.9321], ["Tb", 0.5133, 0.789, 0.8115], ["Si", 0.9448, 0.3666, 0.8079], ["O", 0.9584, 0.6794, 0.6981], ["O", 0.6715, 0.3196, 0.9628], ["Tb", 0.1962, 0.7337, 0.7947], ["O", 0.6482, 0.055, 0.6853], ["Si", 0.0772, 0.6922, 0.7214], ["O", 0.8213, 0.1546, 0.9656], ["O", 0.9932, 0.4985, 0.6403], ["O", 0.851, 0.487, 0.9129], ["O", 0.4941, 0.4861, 0.9625], ["Si", 0.333, 0.9906, 0.6502], ["Tb", 0.7226, 0.8335, 0.8933], ["O", 0.4915, 0.769, 0.7205], ["Tb", 0.7427, 0.1944, 0.8553], ["Tb", 0.2655, 0.3969, 0.8024], ["O", 0.5882, 0.2029, 0.7733], ["Si", 0.7507, 0.0316, 0.6629], ["O", 0.0057, 0.9965, 0.6391], ["O", 0.1839, 0.8572, 0.7336], ["O", 0.3278, 0.1757, 0.9645], ["O", 0.3247, 0.7968, 0.8324], ["O", 0.7631, 0.8099, 0.7312], ["Tb", 0.9474, 0.2225, 0.7368], ["O", 0.3938, 0.1107, 0.8114], ["Si", 0.5996, 0.7047, 0.7187], ["O", 0.4195, 0.9126, 0.7764], ["Tb", 0.5374, 0.3537, 0.7408], ["O", 0.3475, 0.6734, 0.6382], ["Tb", 0.892, 0.8307, 0.6749], ["O", 0.4739, 0.4859, 0.8364], ["O", 0.8468, 0.9811, 0.8556], ["O", 0.666, 0.3248, 0.6382], ["O", 0.5259, 0.0649, 0.8877], ["O", 0.2239, 0.8258, 0.9083], ["Si", 0.4675, 0.1776, 0.8791], ["O", 0.4268, 0.3616, 0.7816], ["O", 0.5007, 0.4923, 0.6394], ["O", 0.8978, 0.3495, 0.7723], ["O", 0.0104, 0.5114, 0.9632], ["O", 0.832, 0.6574, 0.6414], ["Tb", 0.1821, 0.5276, 0.6662], ["O", 0.8334, 0.1649, 0.6393], ["Tb", 0.1157, 0.1885, 0.6714], ["Tb", 0.3752, 0.8271, 0.8785], ["O", 0.5932, 0.5769, 0.8933], ["O", 0.0729, 0.3337, 0.699], ["O", 0.1515, 0.3328, 0.9627], ["O", 0.6511, 0.8308, 0.9651], ["O", 0.9937, 0.9929, 0.9645], ["Tb", 0.0471, 0.1836, 0.8759], ["O", 0.141, 0.1142, 0.9149], ["O", 0.5197, 0.5556, 0.7366], ["O", 0.4958, 0.9698, 0.9638], ["O", 0.0073, 0.6107, 0.7533], ["O", 0.7949, 0.3806, 0.7231], ["Tb", 0.7986, 0.4547, 0.6719], ["O", 0.477, 0.9996, 0.6368], ["O", 0.6008, 0.0377, 0.8189], ["O", 0.1854, 0.8494, 0.6382], ["O", 0.7185, 0.0237, 0.7478], ["Si", 0.5042, 0.0653, 0.7943], ["Tb", 0.8909, 0.3195, 0.934], ["Si", 0.2467, 0.0007, 0.7123], ["O", 0.0992, 0.5081, 0.8118], ["Si", 0.8498, 0.4554, 0.755], ["O", 0.179, 0.6305, 0.7103], ["Tb", 0.3088, 0.3378, 0.9332], ["Si", 0.2466, 0.0591, 0.8306], ["O", 0.5247, 0.8296, 0.9163], ["Tb", 0.6634, 0.4757, 0.9317], ["Si", 0.5086, 0.5009, 0.6745]]}, "definitions": "The barrier for holes is the channel's valence edge less the insulator's, and that for electrons is the insulator's conduction edge less the channel's. By our own rule, the glass's valence edge passes over one filled level for every 20 anions, which in oxides usually puts it 0.2 to 0.7 eV under the highest, and with nitrogen can put it further. Its conduction edge passes over up to as many empty levels that are spread over fewer than ten atoms.", "run_times": ["r²SCAN and HSE06 on the channel's crystal in our DFT code (8 atoms): 8 s on 16 vCPUs (Intel Xeon).", "melt, quench and vibrations of the glass with PET-MAD, 6 runs (108 atoms): 1,714 to 2,424 s each on 4 vCPUs (AMD EPYC).", "r²SCAN relaxation of the glass in our DFT code, 6 runs (108 atoms): 284 to 584 s each on 16 vCPUs (Intel Xeon).", "levels of the glass in our DFT code, once with HSE06 and twice with dielectric-dependent PBE0, 6 runs (108 atoms): 328 to 396 s each on 16 vCPUs (Intel Xeon).", "melt and quench of the insulator on the channel with PET-MAD, 10 runs (280 atoms): 717 to 1,621 s each on 16 vCPUs (AMD EPYC, Intel Xeon).", "r²SCAN relaxation of the stack in our DFT code, 10 runs (376 atoms): 238 to 366 s each on 16 vCPUs (Intel Xeon)."]}